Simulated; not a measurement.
{"material": "Zr₃Ir on 6H-SiC(000-1)", "family": "contacts to silicon carbide", "design": {"semiconductor": "6H-SiC", "face": "(000-1)", "contact": "Zr3Ir"}, "name": "Zr₃Ir on 6H-SiC(000-1)", "semiconductor": "6H-SiC", "semiconductor_face": "(000-1)", "contact": "Zr3Ir", "contact_structure": "relaxed from COD 2020030", "contact_space_group": "I-42m", "spin": "none, so any magnetic order is left out", "terminating_element": null, "segregated_element": null, "method": "Periodic cells of alternating semiconductor and contact, each with two interfaces and its own orientation of the contact, which takes the strain. The learned potential PET-MAD chose each cell's endings and arrangement. Our DFT code then relaxed all but the semiconductor's middle in r²SCAN (PAW, 480 eV). A barrier joins r²SCAN's Fermi level to the bulk's HSE06 band edges through the electrostatic potential in that middle, with spin–orbit coupling in the valence edge. It is the named face's, and the interface energy is the mean of that face's and the opposite one's. The interface energy is against the bulk semiconductor and the strained contact, whose strain energy is the learned potential's, at the chemical potentials given, which are in the middle of any range that is left free, and against the pure element for any added atoms. That with no reservoir has each cell at the potentials that favour it least, of those that the two crystals allow. A relaxation has settled once its forces are under 0.12 eV/Å and the next step promises under 0.03 eV, or once they are under 0.35 eV/Å and two steps have gained under 0.03 eV.", "check_against_measurements": {"summary": "This method failed its comparison with measurements on such contacts. Against 8 published barriers of cleanly laid or reacted contacts on bare 6H-SiC, it was 0.39 eV off (root mean square), and 0.18 eV too high on average. Seven more, on oxygen-covered 3C-SiC, were 0.71 eV too low. Over all 15, the difference between two contacts was 0.51 eV off, which is worse than the 0.41 eV of predicting none, and had the right sign in only 12 of 23 pairs that differ by 0.2 eV or more. Most compounds, and interface energies, are unchecked. The calculated gaps are 0.11 to 0.14 eV under the measured ones in Hara's thesis (Kyoto University). So these values are this method's, and aren't known to be a real contact's.", "properties": {}}, "notes": ["on this polar face the barrier is rough, as the potential's slope in the semiconductor's middle is followed in a straight line to the face", "every interface is clean and at 0 K; the search lets the outer 3 to 4 Å of each crystal mix, which for a reactive metal can take up most or all of the contact, as that may be only 11 Å thick", "the search is short and can miss the lowest arrangement, and the barriers have no image lowering or band bending", "the k-mesh is shifted to leave out the zone's centre, so states at a band's very edge aren't sampled; a negative barrier means that the Fermi level lies in the band, and its size is rough", "VASP supplied the band edges' small steps from the k-mesh to the true extrema, and the spin–orbit shift", "the search could add or remove outer atoms, so the element that meets the contact needn't be the one that usually ends this face"], "caution": "Some of these results are doubtful; see the notes after them.", "electron_barrier_eV": 1.27, "hole_barrier_eV": 1.64, "hse06_band_gap_eV": 2.91, "interface_energy_J_per_m2": 0.71, "interface_energy_with_no_reservoir_J_per_m2": 1.13, "values_are": "means over the cells", "cells_without_a_result": 0, "barrier_standard_error_eV": 0.6, "barrier_standard_error_is": "from these cells' scatter", "chemical_potentials_against_the_elements_eV": {"Si": -0.36, "C": -0.36, "Zr": -0.39, "Ir": -1.16}, "cells": [{"contact_face": "(110)", "contact_strains_percent": [1.0, -6.9], "area_angstrom2": 41.0, "formula": "C45Ir8Si45Zr28", "electron_barrier_eV": 0.67, "hole_barrier_eV": 2.24, "interface_energy_J_per_m2": 0.5, "rough_electron_barrier_at_the_opposite_face_eV": 0.85, "k_mesh": [6, 4, 1], "largest_force_eV_per_angstrom": 0.098, "relaxation_settled": true, "thickest_mixed_layer_angstrom": 0.0, "contact_atoms": 36, "contact_atoms_over_3.6_angstrom_from_the_semiconductors": 26, "structure_from_the_learned_potential": {"lattice_angstrom": [[4.615, 2.664, 0.0], [-6.153, 5.329, 0.0], [3.029, -1.826, 40.173]], "species": ["Zr", "Zr", "Ir", "Ir", "Zr", "Zr", "Zr", "Zr", "Zr", "Si", "Si", "Si", "Si", "Si", "C", "C", "C", "C", "C", "Si", "Si", "Si", "Si", "Si", "C", "C", "C", "C", "C", "Si", "Si", "Si", "Si", "Si", "C", "C", "C", "C", "C", "Si", "Si", "Si", "Si", "Si", "C", "C", "C", "C", "C", "Si", "Si", "Si", "Si", "Si", "C", "C", "C", "C", "C", "Si", "Si", "Si", "Si", "Si", "C", "C", "C", "C", "C", "Si", "Si", "Si", "Si", "Si", "C", "C", "C", "C", "C", "Si", "Si", "Si", "Si", "Si", "C", "C", "C", "C", "C", "Si", "Si", "Si", "Si", "Si", "C", "C", "C", "C", "C", "Zr", "Zr", "Zr", "Zr", "Zr", "Ir", "Ir", "Zr", "Zr", "Zr", "Zr", "Zr", "Zr", "Ir", "Ir", "Zr", "Zr", "Zr", "Zr", "Zr", "Zr", "Ir", "Ir", "Zr", "Zr", "Zr", "Zr"], "cartesian_positions_angstrom": [[2.114, 2.57, -15.237], [-1.335, 3.215, -15.238], [0.748, 4.914, -14.782], [0.01, 0.857, -14.777], [-1.612, 6.183, -13.213], [-3.089, 3.578, -12.464], [-4.605, 6.199, -12.462], [3.056, 3.598, -12.46], [0.026, 3.52, -12.463], [-3.027, 7.07, -10.39], [-1.546, 4.504, -10.391], [-4.668, 4.41, -10.367], [1.542, 4.447, -10.326], [0.006, 1.78, -10.327], [-3.081, 3.572, -9.784], [-4.602, 6.206, -9.784], [3.083, 3.535, -9.775], [-0.014, 3.57, -9.774], [-1.542, 6.217, -9.686], [-3.078, 3.562, -7.878], [-4.609, 6.214, -7.878], [3.078, 3.547, -7.873], [-0.006, 3.56, -7.872], [-1.539, 6.218, -7.826], [1.536, 2.664, -7.268], [-1.542, 2.665, -7.268], [0.007, 5.329, -7.249], [0.003, 0.008, -7.249], [-3.081, 5.328, -7.244], [-3.079, 5.328, -5.343], [-1.538, 2.666, -5.354], [0.005, 5.328, -5.345], [0.001, 0.006, -5.346], [1.539, 2.664, -5.354], [1.539, 0.891, -4.722], [-3.075, 3.552, -4.722], [-1.538, 6.218, -4.726], [3.075, 3.555, -4.727], [0.001, 3.551, -4.727], [1.538, 0.888, -2.831], [-3.077, 3.553, -2.831], [-1.538, 6.217, -2.831], [3.077, 3.553, -2.831], [0.0, 3.553, -2.831], [0.0, 1.776, -2.204], [-4.615, 4.441, -2.204], [-3.077, 7.105, -2.204], [1.538, 4.441, -2.204], [-1.538, 4.441, -2.204], [0.0, 1.776, -0.317], [-4.615, 4.441, -0.317], [-3.077, 7.105, -0.317], [1.538, 4.441, -0.317], [-1.538, 4.441, -0.317], [-3.077, 5.329, 0.307], [-1.538, 2.664, 0.307], [0.0, 5.329, 0.307], [0.0, 0.0, 0.307], [1.538, 2.664, 0.307], [-3.077, 5.329, 2.2], [-1.538, 2.664, 2.2], [0.0, 5.329, 2.2], [0.0, 0.0, 2.2], [1.538, 2.664, 2.2], [0.0, 1.776, 2.831], [-4.615, 4.441, 2.831], [-3.077, 7.105, 2.831], [1.538, 4.441, 2.831], [-1.538, 4.441, 2.831], [-0.001, 1.775, 4.715], [-4.614, 4.439, 4.716], [-3.076, 7.103, 4.716], [1.537, 4.438, 4.714], [-1.538, 4.438, 4.715], [1.538, 0.887, 5.348], [-3.076, 3.548, 5.349], [-1.537, 6.214, 5.348], [3.076, 3.552, 5.349], [-0.001, 3.55, 5.351], [-3.076, 3.545, 7.224], [3.073, 3.552, 7.224], [-1.536, 6.211, 7.225], [1.536, 0.888, 7.225], [-0.0, 3.55, 7.229], [-3.078, 5.321, 7.847], [-0.005, -0.002, 7.848], [0.003, 5.324, 7.86], [1.538, 2.664, 7.859], [-1.537, 2.662, 7.868], [-3.078, 5.325, 9.724], [-0.002, -0.003, 9.725], [1.538, 2.69, 9.749], [0.024, 5.312, 9.75], [-1.558, 2.65, 9.761], [1.538, 0.896, 10.354], [-1.529, 6.208, 10.354], [0.01, 3.554, 10.408], [3.066, 3.552, 10.411], [-3.08, 3.54, 10.411], [-1.537, 4.43, 12.088], [-3.038, 7.066, 12.094], [-0.004, 1.772, 12.088], [-4.625, 4.487, 12.096], [1.518, 4.424, 12.49], [-3.093, 4.358, 14.367], [3.783, 3.118, 14.369], [-1.023, 6.102, 14.834], [1.707, 1.377, 14.833], [-0.917, 3.016, 15.082], [1.426, 4.365, 16.358], [4.048, 2.706, 17.1], [-3.316, 4.8, 17.099], [-0.736, 5.676, 17.55], [1.481, 1.842, 17.55], [-0.888, 3.031, 18.345], [0.856, 5.704, 19.872], [2.298, 3.197, 19.874], [-5.334, 5.708, 19.876], [-2.33, 5.831, 19.881], [-0.886, 3.027, 21.387], [-0.741, 5.675, 22.206], [1.483, 1.829, 22.207], [4.047, 2.697, 22.662], [-3.32, 4.796, 22.665], [1.423, 4.359, 23.333], [-0.92, 3.003, 24.658]]}, "structure_relaxed_in_r2scan": {"lattice_angstrom": [[4.615, 2.664, 0.0], [-6.153, 5.329, 0.0], [3.052, -1.801, 40.21]], "species": ["Zr", "Zr", "Ir", "Ir", "Zr", "Zr", "Zr", "Zr", "Zr", "Si", "Si", "Si", "Si", "Si", "C", "C", "C", "C", "C", "Si", "Si", "Si", "Si", "Si", "C", "C", "C", "C", "C", "Si", "Si", "Si", "Si", "Si", "C", "C", "C", "C", "C", "Si", "Si", "Si", "Si", "Si", "C", "C", "C", "C", "C", "Si", "Si", "Si", "Si", "Si", "C", "C", "C", "C", "C", "Si", "Si", "Si", "Si", "Si", "C", "C", "C", "C", "C", "Si", "Si", "Si", "Si", "Si", "C", "C", "C", "C", "C", "Si", "Si", "Si", "Si", "Si", "C", "C", "C", "C", "C", "Si", "Si", "Si", "Si", "Si", "C", "C", "C", "C", "C", "Zr", "Zr", "Zr", "Zr", "Zr", "Ir", "Ir", "Zr", "Zr", "Zr", "Zr", "Zr", "Zr", "Ir", "Ir", "Zr", "Zr", "Zr", "Zr", "Zr", "Zr", "Ir", "Ir", "Zr", "Zr", "Zr", "Zr"], "cartesian_positions_angstrom": [[2.096, 2.578, -15.236], [-1.351, 3.196, -15.228], [0.716, 4.948, -14.758], [0.03, 0.828, -14.758], [-1.606, 6.174, -13.49], [-3.087, 3.563, -12.475], [-4.609, 6.199, -12.488], [3.047, 3.578, -12.444], [0.002, 3.52, -12.437], [-3.02, 7.052, -10.415], [-1.555, 4.517, -10.411], [-4.672, 4.408, -10.397], [1.552, 4.457, -10.335], [0.02, 1.777, -10.337], [-3.083, 3.574, -9.77], [-4.6, 6.201, -9.77], [3.09, 3.529, -9.773], [-0.012, 3.574, -9.773], [-1.536, 6.219, -9.674], [-3.08, 3.562, -7.878], [-4.609, 6.21, -7.877], [3.08, 3.543, -7.876], [-0.006, 3.56, -7.876], [-1.537, 6.218, -7.83], [1.536, 2.662, -7.262], [-1.541, 2.663, -7.262], [0.008, 5.328, -7.238], [0.003, 0.006, -7.238], [-3.08, 5.327, -7.233], [-3.08, 5.327, -5.345], [-1.539, 2.664, -5.357], [0.005, 5.327, -5.347], [0.001, 0.005, -5.347], [1.537, 2.664, -5.357], [1.538, 0.89, -4.717], [-3.074, 3.551, -4.717], [-1.538, 6.217, -4.72], [3.074, 3.553, -4.722], [-0.0, 3.55, -4.722], [1.538, 0.888, -2.831], [-3.077, 3.553, -2.831], [-1.538, 6.217, -2.831], [3.077, 3.553, -2.831], [0.0, 3.553, -2.831], [0.0, 1.776, -2.204], [-4.615, 4.441, -2.204], [-3.077, 7.105, -2.204], [1.538, 4.441, -2.204], [-1.538, 4.441, -2.204], [0.0, 1.776, -0.317], [-4.615, 4.441, -0.317], [-3.077, 7.105, -0.317], [1.538, 4.441, -0.317], [-1.538, 4.441, -0.317], [-3.077, 5.329, 0.307], [-1.538, 2.664, 0.307], [0.0, 5.329, 0.307], [0.0, 0.0, 0.307], [1.538, 2.664, 0.307], [-3.077, 5.329, 2.2], [-1.538, 2.664, 2.2], [0.0, 5.329, 2.2], [0.0, 0.0, 2.2], [1.538, 2.664, 2.2], [0.0, 1.776, 2.831], [-4.615, 4.441, 2.831], [-3.077, 7.105, 2.831], [1.538, 4.441, 2.831], [-1.538, 4.441, 2.831], [-0.002, 1.774, 4.716], [-4.616, 4.439, 4.718], [-3.078, 7.104, 4.718], [1.536, 4.438, 4.716], [-1.54, 4.439, 4.716], [1.537, 0.887, 5.347], [-3.077, 3.549, 5.346], [-1.539, 6.215, 5.347], [3.074, 3.552, 5.346], [-0.003, 3.55, 5.346], [-3.078, 3.544, 7.231], [3.07, 3.553, 7.231], [-1.538, 6.21, 7.233], [1.534, 0.888, 7.233], [-0.002, 3.549, 7.233], [-3.081, 5.319, 7.849], [-0.009, -0.002, 7.849], [0.0, 5.323, 7.858], [1.535, 2.665, 7.858], [-1.538, 2.663, 7.869], [-3.084, 5.321, 9.732], [-0.008, -0.006, 9.732], [1.533, 2.685, 9.751], [0.016, 5.31, 9.751], [-1.559, 2.65, 9.768], [1.531, 0.894, 10.362], [-1.535, 6.204, 10.361], [0.008, 3.555, 10.417], [3.059, 3.551, 10.409], [-3.086, 3.534, 10.411], [-1.558, 4.436, 12.088], [-3.031, 7.06, 12.089], [-0.015, 1.759, 12.088], [-4.635, 4.498, 12.09], [1.526, 4.43, 12.44], [-3.061, 4.418, 14.376], [3.833, 3.124, 14.375], [-0.955, 6.105, 14.802], [1.723, 1.432, 14.802], [-0.912, 3.026, 15.117], [1.461, 4.373, 16.42], [4.063, 2.738, 17.1], [-3.276, 4.797, 17.097], [-0.731, 5.687, 17.549], [1.485, 1.834, 17.565], [-0.88, 3.034, 18.351], [0.809, 5.682, 19.879], [2.303, 3.188, 19.887], [-5.344, 5.657, 19.895], [-2.381, 5.846, 19.885], [-0.873, 3.044, 21.367], [-0.753, 5.69, 22.232], [1.481, 1.821, 22.23], [4.032, 2.725, 22.672], [-3.302, 4.793, 22.677], [1.466, 4.395, 23.338], [-0.85, 3.053, 24.542]]}}, {"contact_face": "(101)", "contact_strains_percent": [0.9, -1.0], "area_angstrom2": 65.6, "formula": "C64Ir9Si71Zr32", "electron_barrier_eV": 1.87, "hole_barrier_eV": 1.04, "interface_energy_J_per_m2": 0.92, "rough_electron_barrier_at_the_opposite_face_eV": 0.82, "k_mesh": [4, 4, 1], "largest_force_eV_per_angstrom": 0.092, "relaxation_settled": true, "thickest_mixed_layer_angstrom": 1.8, "contact_atoms": 41, "contact_atoms_over_3.6_angstrom_from_the_semiconductors": 22, "structure_from_the_learned_potential": {"lattice_angstrom": [[6.153, 5.329, 0.0], [-6.153, 5.329, 0.0], [-1.352, 0.034, 35.027]], "species": ["Zr", "Zr", "Ir", "Zr", "Zr", "Zr", "Zr", "Zr", "Zr", "Si", "Ir", "Si", "Si", "Si", "Si", "Si", "Si", "Si", "Si", "C", "C", "C", "C", "C", "C", "C", "C", "Si", "Si", "Si", "Si", "Si", "Si", "Si", "Si", "C", "C", "C", "C", "C", "C", "C", "C", "Si", "Si", "Si", "Si", "Si", "Si", "Si", "Si", "C", "C", "C", "C", "C", "C", "C", "C", "Si", "Si", "Si", "Si", "Si", "Si", "Si", "Si", "C", "C", "C", "C", "C", "C", "C", "C", "Si", "Si", "Si", "Si", "Si", "Si", "Si", "Si", "C", "C", "C", "C", "C", "C", "C", "C", "Si", "Si", "Si", "Si", "Si", "Si", "Si", "Si", "C", "C", "C", "C", "C", "C", "C", "C", "Si", "Si", "Si", "Si", "Si", "Si", "Si", "Si", "C", "C", "C", "C", "C", "C", "C", "C", "Si", "Si", "Si", "Si", "Si", "Si", "Si", "Si", "C", "C", "C", "C", "C", "C", "C", "C", "Si", "Si", "Si", "Si", "Si", "Zr", "Zr", "Zr", "Zr", "Zr", "Zr", "Si", "Zr", "Zr", "Ir", "Zr", "Zr", "Zr", "Ir", "Ir", "Zr", "Zr", "Zr", "Ir", "Zr", "Zr", "Zr", "Zr", "Zr", "Zr", "Ir", "Zr", "Zr", "Zr", "Ir", "Ir", "Zr"], "cartesian_positions_angstrom": [[0.441, 4.741, -14.927], [3.773, 5.535, -14.759], [-3.827, 5.42, -14.082], [0.35, 1.729, -13.386], [0.083, 9.143, -12.828], [-2.61, 3.35, -12.788], [-1.604, 6.32, -12.69], [2.849, 3.512, -12.57], [1.608, 6.318, -12.452], [0.062, 4.157, -12.397], [4.467, 5.935, -12.227], [-4.56, 4.44, -10.491], [-3.127, 7.089, -10.439], [-0.022, 7.178, -10.438], [-0.042, 1.742, -10.397], [-1.483, 4.441, -10.371], [4.61, 4.473, -10.327], [3.151, 7.081, -10.319], [1.475, 4.428, -10.313], [-1.54, 6.24, -9.84], [1.528, 6.246, -9.816], [3.059, 3.548, -9.809], [-3.039, 3.554, -9.806], [0.019, 8.924, -9.807], [-4.627, 6.191, -9.784], [-0.015, 3.514, -9.674], [4.625, 6.207, -9.6], [-1.54, 6.227, -7.909], [0.013, 8.902, -7.89], [-4.622, 6.21, -7.885], [1.534, 6.226, -7.888], [3.065, 3.549, -7.884], [-3.061, 3.558, -7.88], [-0.008, 3.537, -7.815], [4.619, 6.213, -7.773], [-1.533, 8.001, -7.291], [-3.07, 5.335, -7.279], [1.544, 8.001, -7.279], [-0.004, 5.34, -7.272], [3.056, 5.32, -7.248], [1.545, 2.653, -7.248], [-6.14, 5.324, -7.225], [-1.55, 2.669, -7.21], [-3.073, 5.332, -5.36], [-1.536, 7.996, -5.365], [-1.543, 2.671, -5.326], [0.0, 5.337, -5.357], [1.541, 7.996, -5.358], [0.009, -0.005, -5.335], [1.545, 2.66, -5.346], [3.068, 5.324, -5.345], [-4.61, 6.216, -4.721], [3.081, 3.55, -4.725], [-3.082, 3.559, -4.722], [-1.538, 6.221, -4.733], [0.001, 8.875, -4.727], [4.614, 6.214, -4.721], [0.005, 3.557, -4.725], [1.537, 6.221, -4.727], [-4.615, 6.217, -2.831], [3.077, 3.553, -2.831], [-3.077, 3.553, -2.831], [-1.538, 6.217, -2.831], [0.0, 8.882, -2.831], [4.615, 6.217, -2.831], [0.0, 3.553, -2.831], [1.538, 6.217, -2.831], [0.0, 1.776, -2.204], [1.538, 4.441, -2.204], [-4.615, 4.441, -2.204], [-3.077, 7.105, -2.204], [4.615, 4.441, -2.204], [3.077, 7.105, -2.204], [-1.538, 4.441, -2.204], [0.0, 7.105, -2.204], [0.0, 1.776, -0.317], [1.538, 4.441, -0.317], [-4.615, 4.441, -0.317], [-3.077, 7.105, -0.317], [4.615, 4.441, -0.317], [3.077, 7.105, -0.317], [-1.538, 4.441, -0.317], [0.0, 7.105, -0.317], [-3.077, 5.329, 0.307], [-1.538, 7.993, 0.307], [-1.538, 2.664, 0.307], [0.0, 5.329, 0.307], [1.538, 7.993, 0.307], [0.0, 0.0, 0.307], [1.538, 2.664, 0.307], [3.077, 5.329, 0.307], [-3.077, 5.329, 2.2], [-1.538, 7.993, 2.2], [-1.538, 2.664, 2.2], [0.0, 5.329, 2.2], [1.538, 7.993, 2.2], [0.0, 0.0, 2.2], [1.538, 2.664, 2.2], [3.077, 5.329, 2.2], [0.0, 1.776, 2.831], [1.538, 4.441, 2.831], [-4.615, 4.441, 2.831], [-3.077, 7.105, 2.831], [4.615, 4.441, 2.831], [3.077, 7.105, 2.831], [-1.538, 4.441, 2.831], [0.0, 7.105, 2.831], [-0.001, 1.766, 4.739], [1.536, 4.434, 4.723], [-4.608, 4.447, 4.723], [-3.087, 7.106, 4.724], [4.606, 4.444, 4.727], [3.086, 7.104, 4.724], [-1.535, 4.433, 4.719], [0.002, 7.107, 4.707], [-4.614, 6.217, 5.375], [3.065, 3.55, 5.366], [-3.069, 3.551, 5.357], [-1.54, 6.214, 5.309], [0.002, 8.887, 5.317], [4.612, 6.214, 5.374], [0.0, 3.542, 5.372], [1.542, 6.216, 5.319], [-1.558, 6.208, 7.181], [0.006, 8.915, 7.196], [1.57, 6.21, 7.198], [-3.064, 3.577, 7.259], [0.0, 3.533, 7.275], [3.056, 3.577, 7.278], [4.604, 6.182, 7.3], [-4.613, 6.188, 7.299], [-1.524, 7.991, 7.756], [0.002, 5.344, 7.771], [1.532, 7.998, 7.785], [-3.05, 5.334, 7.872], [-0.002, 10.641, 7.892], [3.052, 5.331, 7.899], [-1.547, 2.654, 7.897], [1.533, 2.645, 7.926], [-1.356, 7.988, 9.612], [0.014, 5.563, 9.626], [1.437, 7.989, 9.67], [-1.601, 2.567, 9.817], [1.532, 2.541, 9.865], [-2.735, 5.545, 10.135], [-0.005, 10.392, 10.166], [2.738, 5.541, 10.18], [-0.064, 3.887, 11.769], [3.426, 3.194, 11.784], [-0.056, 7.036, 11.89], [4.679, 6.442, 11.98], [-3.418, 3.185, 12.006], [-4.694, 6.525, 12.588], [-2.12, 5.477, 12.901], [-0.339, 9.826, 13.628], [2.663, 5.501, 13.678], [-1.332, 2.387, 14.322], [1.263, 3.268, 14.415], [1.29, 7.743, 14.331], [-2.294, 7.69, 14.645], [-0.132, 5.518, 15.061], [-3.305, 4.527, 15.175], [4.604, 5.479, 15.951], [1.042, 1.183, 16.275], [-0.07, 8.632, 16.667], [2.587, 7.088, 16.944], [2.557, 3.978, 16.991], [-0.878, 3.32, 17.258], [-2.069, 6.549, 17.602], [0.53, 5.574, 17.948], [-3.95, 4.575, 18.774], [5.196, 5.442, 18.751], [1.309, 2.36, 19.404], [-2.301, 8.534, 19.641], [-2.316, 2.415, 19.37], [0.326, 7.789, 19.671]]}, "structure_relaxed_in_r2scan": {"lattice_angstrom": [[6.153, 5.329, 0.0], [-6.153, 5.329, 0.0], [-1.351, 0.193, 34.986]], "species": ["Zr", "Zr", "Ir", "Zr", "Zr", "Zr", "Zr", "Zr", "Zr", "Si", "Ir", "Si", "Si", "Si", "Si", "Si", "Si", "Si", "Si", "C", "C", "C", "C", "C", "C", "C", "C", "Si", "Si", "Si", "Si", "Si", "Si", "Si", "Si", "C", "C", "C", "C", "C", "C", "C", "C", "Si", "Si", "Si", "Si", "Si", "Si", "Si", "Si", "C", "C", "C", "C", "C", "C", "C", "C", "Si", "Si", "Si", "Si", "Si", "Si", "Si", "Si", "C", "C", "C", "C", "C", "C", "C", "C", "Si", "Si", "Si", "Si", "Si", "Si", "Si", "Si", "C", "C", "C", "C", "C", "C", "C", "C", "Si", "Si", "Si", "Si", "Si", "Si", "Si", "Si", "C", "C", "C", "C", "C", "C", "C", "C", "Si", "Si", "Si", "Si", "Si", "Si", "Si", "Si", "C", "C", "C", "C", "C", "C", "C", "C", "Si", "Si", "Si", "Si", "Si", "Si", "Si", "Si", "C", "C", "C", "C", "C", "C", "C", "C", "Si", "Si", "Si", "Si", "Si", "Zr", "Zr", "Zr", "Zr", "Zr", "Zr", "Si", "Zr", "Zr", "Ir", "Zr", "Zr", "Zr", "Ir", "Ir", "Zr", "Zr", "Zr", "Ir", "Zr", "Zr", "Zr", "Zr", "Zr", "Zr", "Ir", "Zr", "Zr", "Zr", "Ir", "Ir", "Zr"], "cartesian_positions_angstrom": [[0.511, 4.648, -14.976], [3.793, 5.473, -14.732], [-3.887, 5.388, -13.976], [0.31, 1.754, -13.462], [0.117, 9.214, -12.817], [-2.525, 3.315, -13.035], [-1.488, 6.403, -12.98], [2.831, 3.449, -12.571], [1.613, 6.342, -12.452], [0.088, 4.191, -12.435], [4.49, 5.968, -12.139], [-4.555, 4.421, -10.475], [-3.084, 7.051, -10.477], [-0.059, 7.157, -10.463], [0.02, 1.75, -10.463], [-1.492, 4.436, -10.388], [4.617, 4.445, -10.329], [3.142, 7.13, -10.336], [1.484, 4.441, -10.333], [-1.536, 6.209, -9.778], [1.528, 6.253, -9.826], [3.058, 3.528, -9.82], [-3.036, 3.566, -9.75], [0.014, 8.899, -9.782], [-4.602, 6.184, -9.79], [-0.007, 3.518, -9.694], [4.641, 6.219, -9.663], [-1.536, 6.216, -7.886], [0.008, 8.893, -7.886], [-4.612, 6.205, -7.898], [1.532, 6.227, -7.898], [3.066, 3.541, -7.892], [-3.06, 3.564, -7.858], [-0.006, 3.538, -7.835], [4.623, 6.218, -7.815], [-1.537, 7.997, -7.274], [-3.07, 5.336, -7.248], [1.543, 7.997, -7.268], [0.003, 5.333, -7.256], [3.064, 5.323, -7.266], [1.543, 2.652, -7.252], [-6.143, 5.324, -7.238], [-1.544, 2.664, -7.211], [-3.077, 5.333, -5.351], [-1.54, 7.996, -5.362], [-1.541, 2.667, -5.331], [0.002, 5.334, -5.355], [1.538, 7.993, -5.358], [0.006, -0.002, -5.348], [1.542, 2.66, -5.354], [3.069, 5.325, -5.357], [-4.614, 6.218, -4.719], [3.077, 3.552, -4.726], [-3.082, 3.556, -4.72], [-1.538, 6.221, -4.728], [0.0, 8.879, -4.727], [4.613, 6.213, -4.723], [0.004, 3.555, -4.723], [1.539, 6.219, -4.726], [-4.615, 6.217, -2.831], [3.077, 3.553, -2.831], [-3.077, 3.553, -2.831], [-1.538, 6.217, -2.831], [0.0, 8.882, -2.831], [4.615, 6.217, -2.831], [0.0, 3.553, -2.831], [1.538, 6.217, -2.831], [0.0, 1.776, -2.204], [1.538, 4.441, -2.204], [-4.615, 4.441, -2.204], [-3.077, 7.105, -2.204], [4.615, 4.441, -2.204], [3.077, 7.105, -2.204], [-1.538, 4.441, -2.204], [0.0, 7.105, -2.204], [0.0, 1.776, -0.317], [1.538, 4.441, -0.317], [-4.615, 4.441, -0.317], [-3.077, 7.105, -0.317], [4.615, 4.441, -0.317], [3.077, 7.105, -0.317], [-1.538, 4.441, -0.317], [0.0, 7.105, -0.317], [-3.077, 5.329, 0.307], [-1.538, 7.993, 0.307], [-1.538, 2.664, 0.307], [0.0, 5.329, 0.307], [1.538, 7.993, 0.307], [0.0, 0.0, 0.307], [1.538, 2.664, 0.307], [3.077, 5.329, 0.307], [-3.077, 5.329, 2.2], [-1.538, 7.993, 2.2], [-1.538, 2.664, 2.2], [0.0, 5.329, 2.2], [1.538, 7.993, 2.2], [0.0, 0.0, 2.2], [1.538, 2.664, 2.2], [3.077, 5.329, 2.2], [0.0, 1.776, 2.831], [1.538, 4.441, 2.831], [-4.615, 4.441, 2.831], [-3.077, 7.105, 2.831], [4.615, 4.441, 2.831], [3.077, 7.105, 2.831], [-1.538, 4.441, 2.831], [0.0, 7.105, 2.831], [-0.0, 1.769, 4.738], [1.536, 4.437, 4.722], [-4.61, 4.45, 4.724], [-3.088, 7.107, 4.724], [4.61, 4.448, 4.73], [3.089, 7.106, 4.724], [-1.537, 4.434, 4.719], [0.001, 7.109, 4.709], [-4.616, 6.221, 5.37], [3.067, 3.552, 5.355], [-3.071, 3.552, 5.349], [-1.542, 6.215, 5.306], [0.003, 8.887, 5.317], [4.617, 6.219, 5.375], [-0.0, 3.545, 5.365], [1.543, 6.219, 5.31], [-1.562, 6.216, 7.176], [0.004, 8.925, 7.197], [1.57, 6.22, 7.184], [-3.068, 3.582, 7.25], [0.004, 3.546, 7.269], [3.06, 3.58, 7.262], [4.616, 6.192, 7.307], [-4.618, 6.199, 7.3], [-1.529, 7.992, 7.757], [0.004, 5.356, 7.768], [1.534, 7.998, 7.778], [-3.058, 5.337, 7.867], [0.004, 10.646, 7.913], [3.056, 5.337, 7.883], [-1.545, 2.665, 7.909], [1.537, 2.658, 7.925], [-1.399, 8.089, 9.607], [0.026, 5.531, 9.618], [1.445, 8.016, 9.652], [-1.653, 2.788, 9.812], [1.586, 2.651, 9.86], [-2.706, 5.626, 10.097], [0.056, 10.317, 10.21], [2.716, 5.571, 10.131], [-0.029, 3.918, 11.765], [3.452, 3.248, 11.834], [-0.072, 7.082, 11.824], [4.689, 6.545, 11.85], [-3.482, 3.284, 11.961], [-4.643, 6.586, 12.471], [-2.104, 5.526, 12.894], [-0.279, 9.883, 13.582], [2.684, 5.547, 13.657], [-1.31, 2.424, 14.269], [1.278, 3.309, 14.415], [1.274, 7.79, 14.315], [-2.232, 7.755, 14.648], [-0.116, 5.554, 15.06], [-3.263, 4.589, 15.1], [4.583, 5.523, 15.935], [1.087, 1.237, 16.303], [-0.025, 8.707, 16.628], [2.606, 7.166, 16.871], [2.561, 4.012, 16.951], [-0.848, 3.374, 17.165], [-2.029, 6.624, 17.564], [0.596, 5.623, 17.916], [-3.974, 4.661, 18.75], [5.218, 5.535, 18.702], [1.366, 2.426, 19.337], [-2.283, 8.457, 19.809], [-2.325, 2.496, 19.254], [0.338, 7.864, 19.639]]}}], "notes_on_the_results": {"notes": ["in 1 of its 2 cells the two crystals have mixed, so the interface isn't abrupt: the barrier there is that of the mixed layer found, and not of the contact's own crystal and face, and the interface energy includes the heat of that reaction, as far as this thin cell and short search let it go", "the search could add or remove atoms at the chemical potentials given, as if from a reservoir, and the interface energy includes what that gained; had the two crystals been their only source, with pure elements left over, the same cells would give 1.13 J/m², or less if those elements reacted in turn"]}, "run_times": ["structure search with the learned potential PET-MAD, 2 runs (126 to 176 atoms): 468 to 1,208 s each on 16 vCPUs (AMD EPYC).", "r²SCAN relaxation in our DFT code, 2 runs (126 to 176 atoms): 165 to 240 s each on 16 vCPUs (Intel Xeon).", "r²SCAN single point in our DFT code (126 atoms): 524 s on 16 vCPUs (Intel Xeon).", "r²SCAN single point in our DFT code (176 atoms): 141 s on 16 vCPUs (Intel Xeon)."]}